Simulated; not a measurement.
{"formula": "BaErCuS3", "space_group": "Cmcm", "property": "vacancy", "of": {"defect": "Er vacancy", "charge": 0}, "method": {"name": "r²SCAN supercell, relaxed in a fixed cell", "program": "our DFT code", "known_error": "In 25 pure metals the vacancy's energy was 0.3 eV from the measured one on average and up to 1.1 eV off, and five vacancies other than O's in compounds with a gap were 0.2 to 1.1 eV too low; no alloy or metallic compound was checked, and of magnetic compounds only two oxides, whose O vacancies were 0.3 and 0.9 eV too high."}, "notes": ["It is in a supercell of 60 atoms that repeats every 10.1 Å.", "The 4f electrons of Er are held in the core, so a vacancy's electrons or holes can't change their number here. If they do in the real crystal, the vacancy takes less energy.", "In the compound the chemical potential of Er is at most its element's, and wherever it is lower, the vacancy costs less by as much.", "This functional tends to spread holes that may really be localised, with a distortion and a deep level, and no starting structure was made to localise a single one.", "Only the neutral defect was calculated, though in a crystal with a gap a charged one may cost less.", "The remaining notes are on the crystal's structure and ground state.", "Er is calculated as trivalent, with its 4f electrons held in the core, so their moment and levels are left out. Its PAW file is pslibrary's, regenerated with an added f projector that was set by agreement with VASP.", "r²SCAN puts Cu's and Ag's filled d levels too high, so such a compound's gap is typically 0.6 to 1.1 eV too narrow, and can close."], "caution": "Some of these results are doubtful; see the notes after them.", "structure": {"cell": {"a": 3.984, "b": 13.522, "c": 10.139}, "sites": [["Ba", "4c", 0, 0.256, 0.25], ["Er", "4a", 0, 0, 0], ["Cu", "4c", 0, 0.5322, 0.25], ["S", "4c", 0, 0.9351, 0.25], ["S", "8f", 0, 0.3696, 0.562]], "relaxed_in": "r²SCAN", "starting_structure": "a calculated one from the Materials Project"}, "values": {"formation_energy_with_its_atom_put_in_its_element_eV": 8.25, "the_same_with_no_atom_moved_eV": 8.97, "element_as": "hcp Er (space group P6_3/mmc; taken without spin, though weak 5d moments would lower that metal by about 20 meV per atom in r²SCAN with 4f frozen)", "change_of_net_moment_without_4f_moments_muB": null}, "ground_state": {"method": "r²SCAN", "program": "our DFT code", "energy_above_hull_meV_per_atom": 0, "magnetic_order_without_4f_moments": "none"}, "notes_on_the_results": {"notes": ["Relaxing moves the nearest atoms: 6 S by between 0.08 Å inwards and 0.20 Å outwards.", "It has no moment in this cell, where both spins share an odd number of electrons equally, though a lone vacancy would have at least one unpaired. The crystal's gap in r²SCAN is 1.39 eV, and the vacancy leaves 3.0 holes in the valence band or near it. Electrons or holes crowd the band of so small a cell, and an estimate of that, 0.23 eV, has been taken off the energy. Even so, the vacancy's energy can lie 0.5 eV from a lone one's.", "A learned potential (PET-OMat) gave DFT its first guess, and found no other low minimum by pushing the atoms around this vacancy. Six further starting structures for DFT had a new bond between two of the vacancy's anions, or one anion moved into the empty site. Those gave no clearly lower form. Also relaxed: the same site from a starting structure with bonded anions, 0.82 eV higher (its largest move is S's 0.82 Å and its shortest new contact is S–S at 2.16 Å); the same site from a starting structure with bonded anions, 1.09 eV higher (its largest move is S's 1.02 Å and its shortest new contact is S–S at 2.24 Å); the same site from a starting structure with bonded anions, 1.36 eV higher (its largest move is S's 0.88 Å and its shortest new contact is S–S at 2.22 Å).", "The remaining notes are on the crystal's structure and ground state.", "Learned potentials relaxed some other structures of this formula and put them higher, and DFT didn't calculate them, so one may still be lower."]}, "run_times": {"this_property": ["The learned potential PET-OMat, relaxations of a supercell with a vacancy (59 atoms, 1 defect position): 31 s on 16 vCPUs (Intel Xeon).", "Our DFT code, r²SCAN relaxation in a fixed cell, 10 runs (6 k-points): from 13 s (60 atoms, 4 steps) to 96 s (59 atoms, 19 steps) on 16 vCPUs, summing to 7.6 min.", "Our DFT code, r²SCAN single point, 16 runs (59 atoms): from 13 s (6 k-points) to 93 s (6 k-points, spin-polarised) on 16 vCPUs, summing to 12 min.", "Our DFT code, r²SCAN single point, 2 runs (12 atoms): 5 s (30 k-points) and 13 s (80 k-points) on 4 vCPUs.", "Together these used 5.3 vCPU-hours.", "Its runs, timed or not, include those on the perfect crystal, but not any shared ones behind its element's energy."]}}